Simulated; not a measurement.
{"formula": "Ba2ZnRhO6", "space_group": "Fm-3m", "property": "refractive index and optical absorption", "method": {"name": "r²SCAN by independent particles, moved to HSE06's gap, without excitons, local fields, phonons or spin–orbit coupling", "program": "dft", "known_error": "We have no test on magnets, and in our tests on 54 other crystals with direct gaps over 1.2 eV, it missed the refractive index measured below the gap by 3% on average."}, "notes": ["The onsets share the error of HSE06's gap. In our one test on a magnet of a 4d or 5d metal HSE06's gap was about 2 eV wider than the measured one, and in 44 magnetic insulators of 3d metals it missed by 0.7 eV on average.", "The remaining notes are on the crystal's structure and ground state.", "r²SCAN can choose the wrong magnetic order, or give one to a crystal that really has none."], "caution": "Some of these results are doubtful; see the notes after them.", "structure": {"cell": {"a": 8.07}, "sites": [["Ba", "8c", 0.25, 0.25, 0.25], ["Zn", "4a", 0, 0, 0], ["Rh", "4b", 0.5, 0.5, 0.5], ["O", "24e", 0.2595, 0, 0]], "relaxed_in": "r²SCAN", "starting_structure": "a calculated one from the Alexandria database"}, "values": {"refractive_index_at_long_wavelengths": 3.0, "electronic_permittivity": 9.02, "refractive_index_at_589_nm": 2.27, "abbe_number": null, "onset_of_direct_absorption_at_1_per_μm_eV": 1.55, "onset_above_band_gap_eV": 0.36, "onset_of_direct_absorption_at_10_per_μm_eV": 1.63, "direct_absorption_at_589_nm_per_μm": 27, "efficiency_of_an_ideal_solar_cell_0.5_μm_thick_by_direct_absorption_percent": 25.5}, "ground_state": {"method": "r²SCAN", "program": "dft", "energy_above_hull_meV_per_atom": 0, "magnetic_order": "antiferromagnetic"}, "notes_on_the_results": {"notes": ["Every transition is moved up by 0.70 eV, which makes the least direct gap 1.19 eV, as in HSE06. That is also its band gap.", "The transition across r²SCAN's least direct gap is forbidden or nearly so: its Kane energy 2|p|²/m is under 0.01 eV. No transition at that point up to 3.0 eV higher has a mean Kane energy of 1 eV.", "Direct absorption that is under 1 per μm, but can still matter in a thick piece, begins at the least direct gap of 1.19 eV.", "The polarisations' onsets lie close together: their spread, from where one reaches 1 per μm to where all do, is 0.06 eV.", "Up to 8 eV, the mean ε₂, smoothed, has peaks of 17 at 1.8 eV, 8.6 at 2.6 eV and 6.9 at 4.2 eV.", "Light of 589 nm lies above the direct gap, so the index there is the real part of a complex one, which we haven't tested and which can change fast with the wavelength. The mean index rises by 0.2063 from 656 to 486 nm, for an Abbe number of 6.2, which doesn't count, since the crystal absorbs at or near those wavelengths.", "Sunlight (AM1.5G) offers 40.6 mA/cm² above the band gap of 1.19 eV, of which a film 500 nm thick on a mirror, with no reflection at its front, absorbs 31.2. With only the radiative loss of a perfect absorber with that gap, a film's efficiency would be 25.5%. That is as uncertain as the absorption near the edge.", "The shift exceeds the gap that it corrects, so the strength of the absorption near the edge is uncertain. Where that absorption is strong, the index is uncertain too, even at long wavelengths. In a magnet one shift for all transitions is crude, and those within an ion's own shell, which colour many such crystals, are missing. Its magnetic order, with its orbitals, has less symmetry than the given structure, and so adds to any difference between polarisations. Domains, or warmth, would average that part out.", "The order of its spins splits polarisations that the given structure makes alike, so the spread of the onsets is unsure, and the birefringence may owe something to that order.", "HSE06 can hold up moments and open a false gap in a compound of a 4d or 5d metal that is really a metal, as many ruthenates and molybdates are.", "The remaining notes are on the crystal's structure and ground state.", "Without a U, the gap in r²SCAN of a compound with moments on an open d shell can be several times too narrow.", "The ground state leaves out spin–orbit coupling, which is strong on Rh, and can change or remove the moments, and with them the order and any gap."]}, "run_times": {"this_property": ["HSE06 single point with band energies (20 atoms, 32 k-points, bands at 2 k-points, spin-polarised): 34 s on 16 vCPUs (AMD EPYC).", "r²SCAN single point with independent-particle optics, 2 runs (20 atoms, 150 k-points, spin-polarised): 30 s (1 k-point for the optics, 54 empty bands) and 8.7 min (88 empty bands) on 16 vCPUs (AMD EPYC).", "Together these used 2.6 vCPU-hours."]}}